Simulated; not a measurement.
{"formula": "Sr2MgGe2O7", "space_group": "P-42_1m", "property": "point defect", "of": {"defect": "Sr vacancy"}, "method": {"name": "r²SCAN supercell at one k-point, searched from several starting structures in PBEsol, corrected for its size, and set against HSE06's band edges", "program": "VASP 6.6.1, with our DFT code for the band edges and the permittivity, and pydefect 0.10.1 for the correction", "known_error": "This sort of defect wasn't checked systematically, but donors' levels deeper than 0.1 eV were 0.4 eV from measured ones on average, and anion vacancies' 0.6 eV; formation energies were 0.5 eV off for Schottky and Frenkel pairs, nearly all in halides, and a like calculation of neutral oxygen vacancies was 0.8 eV off."}, "notes": ["Charges from +2 to −2 were calculated, in a supercell of 48 atoms whose images lie 9.8 Å apart. There, at one mean-value k-point, away from Γ, VASP relaxed 45 defect structures with PBEsol, and then, with r²SCAN, the best at each charge that the defect held. A relaxation stops, often at its first step in the second functional, once it is predicted to gain under 4 meV more in the first or 8 meV in the second, and that gain is counted. One that runs out of steps may have up to 50 meV left. The size correction (after Kumagai and Oba) uses a static permittivity of 7.1 to 9.6 by axis.", "Only the nearest neighbours are listed, so longer bonds may be left out.", "The remaining notes are on the crystal's structure and ground state.", "The gap in r²SCAN is typically 20 to 30% too narrow, by our tests."], "caution": "Some of these results are doubtful; see the notes after them.", "values": {"stable_charges": null, "transition_levels": null, "formation_energy_with_fermi_level_at_valence_band_top_eV": null, "formation_energy_with_fermi_level_in_mid_gap_eV": null}, "structure": {"cell": {"a": 8.175, "c": 5.318}, "sites": [["Sr", "4e", 0.1652, 0.6652, 0.4917], ["Mg", "2a", 0, 0, 0], ["Ge", "4e", 0.3572, 0.8572, 0.0505], ["O", "2c", 0, 0.5, 0.817], ["O", "4e", 0.3615, 0.8615, 0.7261], ["O", "8f", 0.0816, 0.1783, 0.7949]], "relaxed_in": "r²SCAN", "starting_structure": "a calculated one from the Materials Project"}, "ground_state": {"method": "r²SCAN", "program": "our DFT code", "energy_above_hull_meV_per_atom": 0, "magnetic_order": "none"}, "notes_on_the_results": {"notes": ["The band edges are HSE06's, by our DFT code, 5.5 eV apart. Aligned by the mean electrostatic potential, HSE06's valence-band top lies 0.80 eV below r²SCAN's, and its conduction-band bottom 0.30 eV above r²SCAN's, whose gap is 4.39 eV with the supercell's settings. Unless it is said below, a deep level stays put while those edges move, so its depth changes by that edge's shift.", "The defect's levels aren't settled, since at a charge of +2 the whole cell rearranged. Started from the same rearrangement, the perfect supercell gains nothing that matters in PBEsol, so the rearrangement is the defect's own, and reaches too far for this cell.", "The study goes on without counting those runs of the defect, so none of the numbers below is settled. As the Fermi level rises through the gap, the defect's charge goes from 0 to −1, then −2. (0/−1) isn't settled: it comes out 0.82 eV above the valence-band top and 4.67 eV below the conduction-band bottom, but would move towards the trapped hole's level by as much as that one is too deep. The crossing (0/−2) doesn't depend on that, and lies 1.46 eV above the valence-band top. (−1/−2) lies 2.10 eV above the valence-band top and 3.40 eV below the conduction-band bottom: its hole traps itself on a single O (one with 1 Ge and 2 Sr neighbours). That comes from the closed shell's own orbital, counted from the band edge, which avoids the self-interaction that spreads such a carrier. This level moves with that edge, so HSE06's shift is no part of its depth.", "At a charge of −2, its 8 nearest O (at first 2.57 to 2.88 Å away) move by up to 0.5 Å outwards and 0.3 Å inwards. At a charge of 0, one O atom nearby moves 1.9 Å, and then has 1 O at 1.50 Å, while one other O atom moves 1.9 Å towards the site. At a charge of −1 the defect has the trapped hole. 83% of its orbital is on one O. The O's bond to Ge, of 1.72 Å, lengthens by 0.08 Å, and its 2 bonds to Sr, of 2.46 to 2.65 Å, lengthen by 0.22 Å. Farther out, one O at 3.14 Å moves most, by 0.34 Å.", "Formation energy, not settled: 2.75 eV with the Fermi level in mid-gap (5.32 eV at the valence-band top and −2.74 eV at the conduction-band bottom), under the conditions of growth that favour the defect most, with a chemical potential, counted from the element at 0 K, of −5.69 eV for Sr, in equilibrium with O₂ gas at 1000 K and 1 bar and solid SrMgGe₂O₆ (structure by analogy). Under the conditions that favour it least, it costs 2.25 eV more. Where the energy is below zero, the defect would form until it had moved the Fermi level.", "At a charge of −1 the defect can capture an electron from the conduction-band bottom, which frees 3.40 eV. Its luminescence isn't settled, since its levels aren't, so these numbers are only for information. The atoms then move, by 4.1 amu^½ Å in mass-weighted distance, and give 1.24 eV to phonons, so the emission peaks at 2.15 eV. Of that relaxation, 0.49 eV is the correction for the cell's size, mostly for the ions' polarisation beyond it. The motion and its forces are only those within the cell. By the forces that set off that motion, the phonons' mean energy is 56 meV, and so the Huang–Rhys factor is 22. That makes the band 0.62 eV wide at half its height in the cold, and 0.70 eV at 300 K. The two states' parabolas cross 0.93 eV up, which is the classical barrier to capture without light. Any error in HSE06's gap passes into these energies.", "At a charge of +2 and 0 at least one starting structure didn't settle, or rearranged the whole cell, and is left out. At a charge of 0 or above, the vacancy's holes can bond the anions around it in many ways. So further starting structures brought those anions together, or moved one towards the empty site. The most promising new structures, if any, were also relaxed in r²SCAN, and count where it finds them clearly lower. A still lower one isn't ruled out. At a charge of +1, r²SCAN's own state would be stable. It is left out, since this method can't put a further hole's energy on the same footing as the trapped first one's, so the defect may well turn positive.", "These further numbers aren't settled. A state at a charge of +2 isn't counted, since the whole cell rearranged. If it is counted, then by r²SCAN's own states, at +2, +1, 0, −1 and −2, without the trapped one, (+2/0) lies 1.18 eV above the valence-band top."]}, "run_times": {"this_property": ["Our DFT code, r²SCAN single point (24 atoms, 24 k-points): 16 s on 4 vCPUs (AMD EPYC).", "Our DFT code, HSE06 single point with band energies (24 atoms, 16 k-points, bands at 2 k-points): 69 s on 16 vCPUs (AMD EPYC).", "Our DFT code, r²SCAN single point with band energies (24 atoms, 54 k-points, bands at 4 k-points): 33 s on 4 vCPUs (AMD EPYC).", "Our DFT code, r²SCAN DFPT Γ-point phonons, permittivity and Born charges with their ground state (24 atoms, 24 k-points, further k-points of its own for the field's response): 78 s on 16 vCPUs (AMD EPYC).", "pydefect, finite-size charge corrections, 42 runs: 2 to 5 s each on 4 vCPUs (AMD EPYC), summing to 1.9 min.", "Its runs, timed or not, include those on the perfect crystal, and any on an element, but not those behind its hull of competing phases."]}}